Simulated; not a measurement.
{"formula": "Cu4AgZn5", "space_group": "P4/mmm", "property": "electric field gradients and quadrupole couplings", "method": {"name": "r²SCAN", "program": "dft", "known_error": "In our tests on 74 crystals, 83 quadrupole couplings of various elements lay typically 10% from the measured ones, and within 25% four times in five, though small ones can be far off."}, "caution": "Some of these results are doubtful; see the notes after them.", "values": {"sites": null}, "structure": {"cell": {"a": 2.934, "c": 15.166}, "sites": [["Cu", "2g", 0, 0, 0.214], ["Cu", "2g", 0, 0, 0.4045], ["Ag", "1a", 0, 0, 0], ["Zn", "1d", 0.5, 0.5, 0.5], ["Zn", "2h", 0.5, 0.5, 0.1191], ["Zn", "2h", 0.5, 0.5, 0.3088]], "relaxed_in": "r²SCAN", "starting_structure": "a calculated one from the Alexandria database"}, "ground_state": {"method": "r²SCAN", "program": "dft", "energy_above_hull_meV_per_atom": 14, "magnetic_order": "none"}, "notes_on_the_results": {"notes": ["The gradients are for atoms at rest. Vzz is the tensor's principal value of largest size, in 10²¹ V/m², and η its asymmetry. C_Q is the size of eQVzz/h, for ⁶³Cu, which has spin 3/2 and Q = −220 mb (Stone, IAEA, INDC(NDS)-0833, 2021). A site's number counts its element's sites in the structure's order. None is given as a value, since a gradient at Cu didn't settle.", "At Cu1, Vzz = +0.57 along c and η = 0, so ⁶³Cu has C_Q = 3.01 MHz and its NQR line at 1.50 MHz.", "The gradient at Cu2 didn't settle, since its Vzz of about −0.19 changes by 0.08 on a coarser mesh of k-points.", "By Löwdin's projections, Cu1's d orbitals hold 9.83 electrons, and dxy + dx²−y² − (dxz + dyz)/2 − dz² is 0.00, with z along the axis of Vzz. These counts move charge from anions to cations, so they compare only between sites with like neighbours, and to about 0.03 electron. A positive imbalance makes Vzz more positive, but uneven p orbitals, which aren't counted, often outweigh it.", "Vzz at other sites: Ag +1.17, Zn1 +0.10, Zn2 +0.03, Zn3 +0.14. Vzz at Zn3 is unsure, since it changes much with the k-points.", "At another element's site that isn't called unsure, a coarser mesh of k-points may change the gradient by up to a quarter, or by 0.04 × 10²¹ V/m² where it is small."]}, "run_times": {"this_property": ["r²SCAN single point with electric field gradients (10 atoms, 3,136 k-points): 22 s on 16 vCPUs (AMD EPYC).", "r²SCAN single point with electric field gradients (10 atoms, 1,350 k-points): 35 s on 4 vCPUs (AMD EPYC).", "r²SCAN single point (10 atoms, 676 k-points): 28 s on 4 vCPUs (AMD EPYC).", "Together these used 10 vCPU-minutes."]}}